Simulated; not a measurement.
{"formula": "Sn2Sb2Te4S", "space_group": "P-3m1", "property": "refractive index and optical absorption", "method": {"name": "r²SCAN+rVV10 by independent particles, moved to HSE06's gap, without excitons, local fields, phonons or spin–orbit coupling", "program": "dft", "known_error": "In our test on PbTe, whose gap spin–orbit coupling nearly closes, this method falsely made it a solar cell of 28% efficiency."}, "notes": ["Local fields would lower the index and the absorption most for light polarised perpendicular to its layers. In our tests on four layered semiconductors, that index less the one within the layers was 0.2 to 0.6 too high, so a large birefringence may be half the real one, and a small one many times too small or of the wrong sign. If p, d or f levels of Sb and Te form a band edge, spin–orbit coupling mixes them, which can brighten a weak or forbidden transition, though not one that parity forbids.", "The remaining notes are on the crystal's structure and ground state.", "Without spin–orbit coupling, a narrow gap in r²SCAN+rVV10 of a compound of Sb, Te, Hg or Tl can be too wide as well as too narrow.", "With spin–orbit coupling a gap in r²SCAN+rVV10 is usually too narrow, so it needn't be nearer the real one than the gap without."], "caution": "Some of these results are doubtful; see the notes after them.", "values": {"refractive_index_at_long_wavelengths": 6.03, "electronic_permittivity": 36.3, "refractive_index_at_589_nm": 5.15, "refractive_index_at_589_nm_by_polarisation": {"across c": 4.84, "along c": 5.79}, "birefringence_at_long_wavelengths": 0.309, "birefringence_at_589_nm": 0.951, "abbe_number": null, "onset_of_direct_absorption_at_1_per_μm_eV": 0.64, "onset_above_band_gap_eV": 0.3, "onset_of_direct_absorption_at_10_per_μm_eV": 0.96, "direct_absorption_at_589_nm_per_μm": 100, "efficiency_of_an_ideal_solar_cell_0.5_μm_thick_by_direct_absorption_percent": 6.3}, "structure": {"cell": {"a": 4.288, "c": 17.281}, "sites": [["Sn", "2d", "1/3", "2/3", 0.0904], ["Sb", "2c", 0, 0, 0.3161], ["Te", "2d", "1/3", "2/3", 0.4135], ["Te", "2d", "1/3", "2/3", 0.7998], ["S", "1a", 0, 0, 0]], "relaxed_in": "r²SCAN+rVV10", "starting_structure": "a calculated one, made by putting other elements into a structure from the Materials Project or the Crystallography Open Database and relaxing it with the learned potential PET-OMat"}, "ground_state": {"method": "r²SCAN+rVV10", "program": "dft", "energy_above_hull_meV_per_atom": 29, "magnetic_order": "none"}, "notes_on_the_results": {"notes": ["Spin–orbit coupling takes much of HSE06's gap, so this spectrum, which lacks it, may be far from the real one.", "Every transition is moved up by 0.13 eV, which makes the least direct gap 0.34 eV, as in HSE06. That is also its band gap.", "The transition across r²SCAN+rVV10's least direct gap, at Γ, is weak: its Kane energy 2|p|²/m is 0.61 eV, as a mean over polarisations (0.00 across c and 1.8 along c). The first transition at that point whose mean Kane energy is 1 eV or more lies 0.28 eV higher.", "Direct absorption that is under 1 per μm, but can still matter in a thick piece, begins at the least direct gap of 0.34 eV.", "The polarisations' onsets lie close together: their spread, from where one reaches 1 per μm to where all do, is 0.05 eV.", "Up to 7 eV, the mean ε₂, smoothed, has a peak of 59 at 1.6 eV.", "Light of 589 nm lies above the direct gap, so the index there is the real part of a complex one, which we haven't tested and which can change fast with the wavelength. The mean index doesn't rise from 656 nm to 486, where it is 5.26 and 3.17, so it has no Abbe number.", "Sunlight (AM1.5G) offers 68.0 mA/cm² above the band gap of 0.34 eV, of which a film 500 nm thick on a mirror, with no reflection at its front, absorbs 62.7. With only the radiative loss of a perfect absorber with that gap, a film's efficiency would be 6.3%.", "Spin–orbit coupling, which is left out, narrows the least direct gap by 0.26 eV, and may move the onsets by as much. A solar cell's efficiency could be far from this one.", "Spin–orbit coupling may invert these bands, which would make this spectrum's edge false.", "The onsets share the error of HSE06's gap. In our tests on 27 semiconductors to which it gave under 1 eV, HSE06 missed the measured gap by 0.2 eV on average."]}, "run_times": {"this_property": ["HSE06 single point with band energies, 3 runs (9 atoms, 98 k-points): from 38 s (bands at 4 k-points) to 68 s (bands at 9 k-points) on 16 vCPUs (AMD EPYC), summing to 2.6 min.", "r²SCAN+rVV10 single point with independent-particle optics, 2 runs (9 atoms, 144 k-points): 26 s (1 k-point for the optics, 13 empty bands) and 5.5 min (49 empty bands) on 4 vCPUs (AMD EPYC).", "Together these used 66 vCPU-minutes."]}}